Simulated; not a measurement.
{"formula": "FeN2", "space_group": "Pnnm", "property": "surface energy and work function", "of": {"face": "(1 0 0)", "termination": "N, with Fe at 0.52 Å beneath it as cut"}, "method": {"name": "r²SCAN on a slab", "program": "dft", "known_error": "In our r²SCAN tests on four faces of Fe and Ni, work functions were 0.25 to 1.0 eV too low, and Fe's mean surface energy matched measurement; other magnets' are untested."}, "notes": ["The slab was started in the crystal's magnetic order, and no other was tried at the face.", "The surface stress is rough: in our test on one face of a metal, it went from 0.8 to 1.9 N/m with the mesh and the thickness.", "The moments are sizes, for each element's outermost atoms, however deep those lie. Each is within a sphere whose radius is about 0.4 of its atom's shortest bond, so a change in that bond at the face changes the value by that alone.", "The cut breaks 31.1 Fe–N (1.99 Å) bonds per nm², for the two new faces together.", "The slab is bare and stoichiometric. A learned potential (PET-OMat) chose its cut and starting positions, from which r²SCAN relaxed it. A reconstruction may have been missed, and no other thickness was tried.", "The remaining notes are on the crystal's structure and ground state.", "A non-collinear magnetic order, of which none was calculated, may be lower.", "r²SCAN can give a metal moments that are too large, or that the real one lacks, and can choose the wrong order."], "caution": "Some of these results are doubtful; see the notes after them.", "structure": {"cell": {"a": 3.749, "b": 4.604, "c": 2.798}, "sites": [["Fe", "2a", 0, 0, 0], ["N", "4g", 0.1386, 0.4101, 0]], "relaxed_in": "r²SCAN", "starting_structure": "a calculated one from the Open Quantum Materials Database", "slab": {"atoms": 18, "thickness_A": 11.2, "surface_cell": {"a": 2.8, "b": 4.6, "gamma": 90.0}}}, "values": {"surface_energy_J_per_m2": 1.61, "work_function_eV": 5.22, "tensile_surface_stress_averaged_over_directions_N_per_m": -0.7, "outer_atoms_move_out_from_slab_middle_A": {"N": 1.93}, "moment_within_spheres_of_topmost_atoms_μB": {"Fe": 2.52}, "their_moment_within_spheres_in_the_crystal_μB": {"Fe": 1.83}}, "ground_state": {"method": "r²SCAN", "program": "dft", "energy_above_hull_meV_per_atom": 269, "magnetic_order": "ferromagnetic"}, "notes_on_the_results": {"notes": ["Relaxing moves N atoms by up to 2.1 Å, so the values are of a face that has rearranged, and may no longer end as it was cut."]}, "run_times": {"this_property": ["The learned potential PET-OMat, first guess at the structure, which DFT may not use (6 atoms): 9 s on 4 vCPUs (AMD EPYC).", "The learned potential PET-OMat, screening and relaxations of candidate slabs, 3 runs (at most 96 atoms): from 44 s (1 face) to 4.0 min (12 faces) on 16 vCPUs (AMD EPYC), summing to 5.7 min.", "r²SCAN relaxation in a fixed cell, 3 runs (spin-polarised, cell with vacuum): from 56 s (18 atoms, 130 k-points, 8 steps) to 2.0 min (18 atoms, 104 k-points, 18 steps) on 16 vCPUs (AMD EPYC), summing to 4.3 min.", "r²SCAN single point, 6 runs (spin-polarised): from 15 s (6 atoms, 4,500 k-points) to 58 s (30 atoms, 144 k-points, cell with vacuum) on 16 vCPUs (AMD EPYC), summing to 3.2 min.", "Together these used 3.6 vCPU-hours.", "These runs were for 3 cuts of its faces together."]}}